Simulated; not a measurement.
{"material": "amorphous SiO₂/largely crystalline HfO₂ with an oxide layer of 75% Y and 25% Tl", "family": "dipole layers between amorphous silica and largely crystalline hafnia", "design": {"dopant": "Tl", "codopant": "Y", "share": 75}, "added_cations_1e14_per_cm2": {"Tl": 1.81, "Y": 5.44}, "method": "Learned potentials made this structure. NEP89 quenched the two films, and PET-MAD relaxed them, and then, with every mass set to 25 u, melted the middle of the stack at 5000 K, held it at 3200 K for 4.5 ps, cooled it to 1400 K in 9 ps and then to 100 K, and relaxed it. r²SCAN at 500 eV (PAW, Γ point, dipole correction) then relaxed it for up to 12 steps, towards 0.12 eV/Å. Atoms tagged 0 stayed where the potentials put them, and those tagged 2 moved as one body. The undoped stacks' and crystalline oxides' values were calculated beforehand in the DFT code, with the same PAW files. A threshold shift is the vacuum step of a blank, which is the same stack with a layer of HfO₂, less this stack's.", "check_against_measurements": "This method missed its check: for six elements, differences between mean shifts were 0.32 V off, where 0.25 was allowed and predicting no change gives 0.44. That supports a large change's direction, and not its size. The other quantities are unchecked. No measured shift was compared for Tl. Measured with Y alone, in other stacks: −0.14 V for 0.1 nm of its oxide, and −0.22 V for 0.7 nm (Zheng et al., IEEE Transactions on Electron Devices, 2022).", "limits": "There is no silicon channel, gate metal or fixed charge, and the layer was put at the interface by hand. The potentials have no explicit long-range electrostatics. PET-MAD's energies favour large dipoles more than r²SCAN's do, so it probably exaggerates differences between layers. The slab's free faces can set its gap. The melt's height is fixed by an assumed volume for each oxide, which the added thickness mostly repeats.", "note": "This is one small glass. Its step scatters from glass to glass by 0.6 to 1.2 V, depending on the layer, so only the mean of many is a prediction. A state's shares are as the DFT code divides it among the atoms, and another division would give other shares.", "zero_of_the_shifts": "The blank only adds HfO₂ to HfO₂, which should shift nothing, yet its vacuum step lies 0.26 ± 0.05 V from that of the stack with no layer, for an unknown cause. So the zero of these shifts is unsure by about that much, and those from the blank were mostly more negative than the measured ones.", "threshold_shift_of_all_cells_V": {"mean": -0.614, "standard_error": 0.071, "cells": 126, "mean_from_the_stack_with_no_layer": -0.345}, "r2SCAN": {"vacuum_step_hafnia_less_silica_eV": -0.978, "slab_gap_eV": 3.821, "highest_filled_state_shares": {"O": 0.77, "Si": 0.01, "Hf": 0.02, "Tl": 0.19, "Y": 0.01}, "lowest_empty_state_shares": {"O": 0.4, "Si": 0.01, "Hf": 0.1, "Tl": 0.33, "Y": 0.16}, "threshold_shift_V": 0.23, "largest_force_left_eV_per_angstrom": 0.168, "dopants": {"Tl": {"effective_coordination_number": 1.93, "oxygen_bond_angstrom": 2.512, "share_of_its_oxygens_on_Si": 0.4, "share_of_its_oxygens_on_Hf": 0.6}, "Y": {"effective_coordination_number": 5.17, "oxygen_bond_angstrom": 2.266, "share_of_its_oxygens_on_Si": 0.38, "share_of_its_oxygens_on_Hf": 0.62}}, "Si_O_Si_bridges": 44, "oxygens_on_one_Si": 8, "O_O_bonds": 0}, "structure_from_the_learned_potentials": {"cell_angstrom": [10.5, 10.5, 29.0], "elements": "O Si Si O Si Si O O O O O O O O Si Si O Si O O Si O Si O O O O O O O O O Si Si Si Si O Si O O O O O O O O O Si Si Si O O Si O Si Si Si O O Si O Si O O O O O O O O Si O O O O Hf O Hf Hf O O Hf O O Hf O O O O O O O O O Hf O O O O Hf Hf O Hf Hf Hf O O Hf O Hf O O Hf Hf Hf O Hf O Hf Hf O Hf O O O O O O O O O O O O Hf O O Hf O O Hf Hf O O O Tl Y O Tl O O O Y Y O Y O O Y O Y O", "tags": "001111010100100111101010100001111000001110011111100001000101111000001001212112212111211222221112121212211222212222211212111111122121111222211212111111111111111111", "positions_angstrom": [[3.792, 8.636, 7.72], [7.759, 6.128, 5.987], [9.774, 1.138, 9.539], [3.418, 0.123, 10.318], [0.108, 8.752, 9.106], [1.566, 2.729, 10.91], [2.529, 9.743, 5.791], [3.98, 5.19, 9.896], [0.84, 8.974, 7.594], [9.756, 7.331, 9.096], [9.82, 1.981, 8.123], [0.315, 0.647, 6.103], [1.004, 8.859, 10.455], [5.934, 2.507, 5.697], [5.158, 8.145, 8.461], [5.6, 0.534, 13.357], [6.973, 1.182, 12.787], [3.171, 1.252, 9.084], [4.47, 1.668, 13.629], [5.305, 6.587, 8.079], [9.944, 1.329, 14.629], [7.894, 6.068, 7.598], [4.632, 5.265, 11.398], [7.062, 10.428, 5.651], [6.479, 3.108, 9.721], [6.581, 5.103, 5.539], [7.075, 1.338, 7.849], [5.059, 8.904, 5.414], [7.426, 7.683, 5.578], [5.099, 8.548, 10.017], [2.302, 2.081, 12.288], [6.113, 0.529, 10.212], [7.286, 4.263, 10.559], [0.003, 4.905, 6.126], [1.467, 10.311, 6.876], [2.9, 5.617, 5.92], [6.392, 8.9, 7.719], [5.436, 4.038, 6.004], [4.331, 3.816, 12.095], [4.034, 6.485, 12.237], [8.625, 1.517, 10.637], [0.161, 3.307, 5.973], [8.515, 2.015, 5.8], [6.24, 5.388, 11.06], [2.856, 3.836, 14.307], [0.637, 1.381, 10.483], [0.855, 4.091, 11.093], [8.231, 2.01, 12.156], [6.098, 1.681, 9.06], [7.073, 1.446, 6.23], [10.377, 5.223, 7.725], [4.625, 1.343, 8.428], [3.629, 8.592, 6.084], [8.541, 4.957, 9.785], [6.535, 8.962, 6.08], [9.963, 1.967, 6.503], [4.356, 5.309, 8.344], [8.54, 0.88, 15.335], [9.2, 5.596, 5.405], [3.488, 2.927, 13.172], [2.738, 2.635, 9.763], [4.935, 10.028, 10.64], [9.61, 10.07, 9.19], [1.372, 5.433, 5.452], [4.016, 4.548, 5.333], [2.956, 5.472, 7.546], [5.168, 4.098, 7.62], [2.117, 0.875, 7.949], [9.477, 1.993, 13.17], [3.246, 7.139, 5.512], [9.157, 5.873, 8.578], [5.049, 9.901, 12.241], [4.331, 7.402, 23.667], [2.719, 8.978, 17.874], [0.834, 10.216, 23.622], [6.045, 10.455, 19.562], [4.275, 9.064, 19.968], [0.833, 3.596, 22.132], [4.334, 8.848, 22.145], [4.209, 7.119, 16.063], [6.086, 5.011, 21.65], [2.703, 4.903, 19.512], [7.863, 3.792, 20.105], [6.035, 9.103, 18.032], [4.333, 3.596, 22.134], [2.574, 3.642, 17.797], [7.674, 1.02, 19.34], [6.085, 10.261, 21.66], [0.832, 4.962, 23.607], [7.831, 10.216, 23.622], [7.835, 4.963, 23.607], [2.584, 5.01, 21.651], [7.562, 7.669, 16.384], [9.623, 1.152, 17.746], [2.554, 10.477, 19.307], [7.831, 2.158, 23.663], [7.808, 6.239, 19.817], [7.831, 7.403, 23.666], [6.016, 1.382, 16.936], [6.082, 6.258, 23.237], [7.931, 7.685, 18.422], [4.331, 2.156, 23.665], [0.833, 8.85, 22.147], [0.762, 2.282, 17.698], [6.28, 5.889, 16.025], [2.584, 2.481, 21.85], [9.583, 7.735, 21.856], [7.833, 8.849, 22.146], [9.582, 10.262, 21.666], [6.135, 5.078, 19.597], [6.082, 7.735, 21.854], [2.582, 10.262, 21.663], [9.582, 6.257, 23.237], [9.581, 1.014, 23.246], [2.583, 6.258, 23.237], [0.898, 9.078, 19.84], [9.46, 4.889, 19.544], [0.833, 2.158, 23.662], [9.493, 0.064, 19.435], [6.082, 1.011, 23.244], [9.414, 9.095, 18.023], [0.761, 7.896, 18.059], [6.078, 6.482, 18.042], [4.351, 1.095, 19.177], [0.868, 4.169, 20.024], [4.758, 4.372, 16.398], [6.256, 6.522, 14.176], [9.582, 2.483, 21.852], [4.337, 10.214, 23.619], [7.786, 9.048, 20.027], [4.334, 4.962, 23.608], [2.264, 6.369, 18.125], [9.808, 6.568, 18.417], [9.782, 3.76, 17.935], [4.318, 7.713, 18.299], [9.584, 5.01, 21.65], [6.081, 2.482, 21.851], [7.832, 3.597, 22.133], [2.584, 7.736, 21.855], [4.347, 3.733, 19.877], [4.711, 2.672, 17.762], [2.583, 1.013, 23.245], [6.34, 3.646, 18.209], [0.833, 7.402, 23.666], [0.845, 8.122, 16.144], [1.224, 6.241, 11.982], [7.156, 9.917, 16.19], [2.767, 9.186, 13.68], [8.653, 5.564, 13.869], [5.75, 9.958, 14.555], [7.665, 4.503, 15.831], [0.492, 0.152, 14.134], [4.651, 7.897, 13.811], [8.018, 2.648, 17.08], [7.818, 3.567, 11.934], [2.879, 5.165, 16.07], [4.284, 6.276, 19.714], [2.252, 0.897, 17.312], [1.623, 10.188, 12.165], [0.898, 1.19, 19.534], [1.98, 9.795, 15.658], [0.227, 2.325, 15.649]]}, "structure_after_r2SCAN": {"cell_angstrom": [10.5, 10.5, 29.0], "elements": "O Si Si O Si Si O O O O O O O O Si Si O Si O O Si O Si O O O O O O O O O Si Si Si Si O Si O O O O O O O O O Si Si Si O O Si O Si Si Si O O Si O Si O O O O O O O O Si O O O O Hf O Hf Hf O O Hf O O Hf O O O O O O O O O Hf O O O O Hf Hf O Hf Hf Hf O O Hf O Hf O O Hf Hf Hf O Hf O Hf Hf O Hf O O O O O O O O O O O O Hf O O Hf O O Hf Hf O O O Tl Y O Tl O O O Y Y O Y O O Y O Y O", "tags": "001111010100100111101010100001111000001110011111100001000101111000001001212112212111211222221112121212211222212222211212111111122121111222211212111111111111111111", "positions_angstrom": [[3.792, 8.636, 7.72], [7.759, 6.128, 5.987], [9.783, 1.102, 9.521], [3.453, 0.068, 10.25], [0.088, 8.73, 9.06], [1.572, 2.599, 10.914], [2.529, 9.743, 5.791], [3.973, 5.139, 9.884], [0.84, 8.974, 7.594], [9.716, 7.336, 9.064], [9.82, 1.981, 8.123], [0.315, 0.647, 6.103], [1.049, 8.76, 10.344], [5.934, 2.507, 5.697], [5.158, 8.145, 8.461], [5.715, 0.44, 13.312], [7.063, 1.155, 12.76], [3.178, 1.238, 9.074], [4.558, 1.55, 13.636], [5.305, 6.587, 8.079], [10.099, 1.038, 14.391], [7.894, 6.068, 7.598], [4.653, 5.14, 11.379], [7.062, 10.428, 5.651], [6.52, 3.101, 9.718], [6.581, 5.103, 5.539], [7.075, 1.338, 7.849], [5.059, 8.904, 5.414], [7.426, 7.683, 5.578], [5.124, 8.515, 10.018], [2.397, 1.867, 12.191], [6.15, 0.514, 10.168], [7.327, 4.249, 10.577], [0.003, 4.905, 6.126], [1.467, 10.311, 6.876], [2.9, 5.617, 5.92], [6.392, 8.9, 7.719], [5.436, 4.038, 6.004], [4.425, 3.638, 12.003], [3.985, 6.298, 12.254], [8.659, 1.51, 10.615], [0.161, 3.307, 5.973], [8.515, 2.015, 5.8], [6.24, 5.349, 11.025], [2.769, 3.654, 14.07], [0.671, 1.264, 10.429], [0.837, 3.932, 11.175], [8.313, 2.012, 12.142], [6.103, 1.693, 9.055], [7.073, 1.446, 6.23], [10.377, 5.223, 7.725], [4.625, 1.343, 8.428], [3.629, 8.592, 6.084], [8.568, 4.956, 9.788], [6.535, 8.962, 6.08], [9.963, 1.967, 6.503], [4.356, 5.309, 8.344], [8.723, 0.717, 15.189], [9.2, 5.596, 5.405], [3.556, 2.74, 13.053], [2.726, 2.612, 9.748], [4.979, 10.015, 10.593], [9.591, 10.04, 9.162], [1.372, 5.433, 5.452], [4.016, 4.548, 5.333], [2.956, 5.472, 7.546], [5.168, 4.098, 7.62], [2.117, 0.875, 7.949], [9.599, 1.966, 13.117], [3.246, 7.139, 5.512], [9.157, 5.873, 8.578], [5.107, 9.887, 12.173], [4.532, 7.031, 23.219], [2.897, 8.796, 17.476], [1.034, 9.845, 23.174], [6.268, 10.106, 19.126], [4.484, 8.731, 19.544], [1.034, 3.226, 21.684], [4.534, 8.477, 21.697], [4.359, 6.861, 15.785], [6.286, 4.64, 21.202], [2.892, 4.639, 19.113], [8.113, 3.402, 19.57], [6.243, 8.737, 17.608], [4.533, 3.225, 21.686], [2.755, 3.476, 17.405], [7.888, 0.664, 18.89], [6.286, 9.89, 21.212], [1.033, 4.591, 23.159], [8.031, 9.845, 23.173], [8.036, 4.592, 23.159], [2.784, 4.639, 21.203], [7.865, 7.319, 15.969], [9.908, 0.937, 17.502], [2.85, 10.187, 18.991], [8.031, 1.787, 23.215], [8.002, 5.857, 19.378], [8.031, 7.032, 23.218], [6.121, 0.964, 16.694], [6.282, 5.887, 22.789], [8.137, 7.318, 18.005], [4.531, 1.785, 23.217], [1.034, 8.479, 21.699], [1.035, 2.068, 17.501], [6.384, 5.447, 15.636], [2.784, 2.111, 21.402], [9.784, 7.364, 21.407], [8.033, 8.478, 21.698], [9.782, 9.891, 21.217], [6.288, 4.738, 19.147], [6.282, 7.364, 21.406], [2.783, 9.892, 21.215], [9.783, 5.886, 22.789], [9.782, 0.644, 22.798], [2.783, 5.887, 22.789], [1.044, 8.752, 19.436], [9.672, 4.572, 19.088], [1.033, 1.787, 23.214], [9.726, -0.292, 19.05], [6.283, 0.64, 22.796], [9.548, 8.833, 17.571], [0.96, 7.654, 17.636], [6.277, 6.153, 17.609], [4.614, 0.809, 18.995], [1.063, 3.723, 19.536], [4.885, 4.032, 15.896], [6.348, 6.288, 13.896], [9.782, 2.112, 21.403], [4.537, 9.843, 23.171], [7.987, 8.689, 19.6], [4.534, 4.591, 23.159], [2.427, 6.16, 17.767], [10.024, 6.286, 18.006], [10.045, 3.513, 17.421], [4.504, 7.426, 17.85], [9.784, 4.639, 21.202], [6.281, 2.112, 21.403], [8.032, 3.226, 21.684], [2.784, 7.365, 21.407], [4.467, 3.43, 19.511], [4.72, 2.201, 17.387], [2.783, 0.642, 22.797], [6.331, 3.285, 17.826], [1.033, 7.031, 23.218], [1.024, 8.01, 15.76], [1.264, 6.153, 11.767], [7.487, 9.558, 15.891], [2.933, 9.146, 13.575], [9.29, 5.598, 14.336], [5.959, 9.768, 14.394], [7.86, 4.164, 15.637], [0.382, -0.229, 13.706], [4.787, 7.752, 13.704], [8.128, 2.289, 17.004], [7.889, 3.562, 11.934], [3.029, 4.965, 15.726], [4.493, 5.961, 19.256], [2.808, 0.873, 17.108], [1.725, 9.992, 11.996], [1.186, 0.853, 19.194], [2.023, 9.847, 15.385], [0.762, 1.613, 15.387]]}, "run_times": ["melt and quench of 2 cells with the learned potential PET-MAD, 64 runs (162 atoms): 1,993 to 5,493 s each on 4 vCPUs (AMD EPYC, Intel Xeon).", "r²SCAN relaxation, 126 runs (162 atoms): 98 to 1,571 s each on 16 vCPUs (AMD EPYC, Intel Xeon).", "HSE06 single point, 3 runs (162 atoms): 834 to 1,563 s each on 16 vCPUs (Intel Xeon)."]}